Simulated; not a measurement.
{"formula": "Mn3Cr(PO4)4", "space_group": "Pm", "property": "band gap", "method": {"name": "HSE06, without phonons or spin–orbit coupling", "program": "dft", "known_error": "In our tests on 44 magnetic insulators of 3d metals, HSE06 missed the measured gap, mostly an edge of absorption, by 0.7 eV on average, and was usually too wide."}, "notes": ["The least direct gap is taken within one spin.", "Excitations within a partly filled d shell can absorb light far below this gap.", "Coordinates of k are in the reciprocal axes of the conventional cell.", "The remaining notes are on the crystal's structure and ground state.", "r²SCAN+U can choose the wrong magnetic order, or give one to a crystal that really has none."], "caution": "The crystal's structure or ground state is in some doubt; see the notes after the results.", "values": {"band_gap_eV": 2.8, "gap_type": "between opposite spins", "valence_top_at": "zone-boundary point k = (0.5, 0, 0)", "conduction_bottom_at": "zone-boundary point k = (0.5, 0, 0)", "least_direct_gap_eV": 2.81, "least_direct_gap_at": "zone-boundary point k = (0.5, 0, 0)", "sizes_of_the_largest_moments_within_atomic_spheres_μB": {"Mn": 3.29, "Cr": 2.41}}, "structure": {"cell": {"a": 4.769, "b": 5.852, "c": 9.665, "beta": 90.91}, "sites": [["Mn", "1a", 0, 0, 0], ["Mn", "1a", 0.338, 0, 0.4948], ["Mn", "1b", 0.4971, 0.5, 0.9334], ["Cr", "1b", 0.8627, 0.5, 0.441], ["P", "1a", 0.5194, 0, 0.8108], ["P", "1a", 0.8077, 0, 0.3094], ["P", "1b", 0.0307, 0.5, 0.1226], ["P", "1b", 0.3088, 0.5, 0.6231], ["O", "1a", 0.1268, 0, 0.3333], ["O", "1a", 0.2041, 0, 0.8362], ["O", "1a", 0.5638, 0, 0.6543], ["O", "1a", 0.7589, 0, 0.153], ["O", "1b", 0.0867, 0.5, 0.2772], ["O", "1b", 0.2509, 0.5, 0.7773], ["O", "1b", 0.6198, 0.5, 0.5995], ["O", "1b", 0.7131, 0.5, 0.0955], ["O", "2c", 0.1753, 0.2952, 0.0507], ["O", "2c", 0.1502, 0.2985, 0.5479], ["O", "2c", 0.6703, 0.2051, 0.8799], ["O", "2c", 0.6654, 0.2077, 0.3801]], "relaxed_in": "r²SCAN+U (U = 1.7 eV on Mn and 1 eV on Cr)", "starting_structure": "a calculated one from the Materials Project"}, "ground_state": {"method": "r²SCAN+U", "program": "dft", "energy_above_hull_meV_per_atom": 23, "band_gap_eV": 1.3, "magnetic_order": "ferrimagnetic"}, "notes_on_the_results": {"notes": ["The valence top is in the minority spin, and the conduction bottom in the other.", "The remaining notes are on the crystal's structure and ground state.", "In rougher runs, whose k-points may differ, another magnetic order has nearly the lowest one's energy, and a gap in r²SCAN+U that is about 0.4 eV narrower."]}, "run_times": {"this_property": ["HSE06 single point with band energies (24 atoms, 30 k-points, bands at 7 k-points, spin-polarised): 81 s on 16 vCPUs (AMD EPYC)."]}}